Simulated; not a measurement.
{"formula": "Co(VO)2(PO4)2·4H2O", "space_group": "P-1", "property": "electric field gradients and quadrupole couplings", "method": {"name": "r²SCAN+U (U = 2.3 eV on Co and 1 eV on V)", "program": "dft", "known_error": "In our tests on 74 crystals, none a known magnet or with a U, 83 quadrupole couplings lay typically 10% from the measured ones, but small ones can be far off, and in four salts with nearly degenerate d orbitals Fe's Mössbauer splittings were mostly 1.6 to 3 times too large."}, "notes": ["The gradients are for atoms at rest. Vzz is the tensor's principal value of largest size. A coupling is the size of eQVzz/h, for the isotope's tabulated quadrupole moment Q (Stone, IAEA, INDC(NDS)-0833, 2021). A site's number counts its element's sites in the structure's order.", "The gradients are those of the magnetic state, whose order, uneven filling of the orbitals or slight distortion can give a site a gradient or an asymmetry that the structure's symmetry forbids. Where it makes a site's atoms differ, the largest is given. An NQR line leaves out the hyperfine field of that order, which would split it.", "Our tests had no ²H. Where water or a CH₃, NH₃ or NH₄ group turns, a measured coupling is an average, and can be far smaller.", "The remaining notes are on the crystal's structure and ground state.", "The crystal's structure is within 0.1 Å of space group I4/m.", "In our tests on oxides, the gap in r²SCAN with a U missed measured ones by 0.5 eV on average, and was about as often too wide as too narrow.", "r²SCAN+U can choose the wrong magnetic order, or give one to a crystal that really has none.", "With a U, an order of the d orbitals can distort a crystal far more than it really does."], "caution": "The crystal's structure or ground state is in some doubt; see the notes after the results.", "structure": {"cell": {"a": 6.252, "b": 6.252, "c": 7.977, "alpha": 112.9, "beta": 112.57, "gamma": 90.01}, "sites": [["Co", "1a", 0, 0, 0], ["V", "2i", 0.2756, 0.2764, 0.5533], ["H", "2i", 0.1179, 0.3042, 0.885], ["H", "2i", 0.2428, 0.4178, 0.1232], ["H", "2i", 0.2983, 0.7601, 0.8815], ["H", "2i", 0.4193, 0.8827, 0.1199], ["P", "2i", 0.2501, 0.7498, 0.5001], ["O", "2i", 0.0137, 0.2968, 0.6372], ["O", "2i", 0.1581, 0.1575, 0.3138], ["O", "2i", 0.1917, 0.2702, 0.002], ["O", "2i", 0.2698, 0.8097, 0.0023], ["O", "2i", 0.2952, 0.6211, 0.6372], ["O", "2i", 0.3387, 0.0147, 0.6367], ["O", "2i", 0.3806, 0.6598, 0.3637]], "relaxed_in": "r²SCAN+U (U = 2.3 eV on Co and 1 eV on V)", "starting_structure": "a measured one from the Crystallography Open Database"}, "values": {"sites": {"Co": {"Vzz_1e21_V_per_m2": -14.5, "asymmetry": 0.21, "isotope": "59Co", "quadrupole_coupling_size_MHz": 147, "highest_NQR_line_MHz": 31.4}, "V": {"Vzz_1e21_V_per_m2": 10.7, "asymmetry": 0.0, "Vzz_axis": "towards a neighbouring O", "isotope": "51V", "quadrupole_coupling_size_MHz": 13.4, "highest_NQR_line_MHz": 2.88}, "H1": {"Vzz_1e21_V_per_m2": 3.54, "asymmetry": 0.1, "isotope": "2H", "quadrupole_coupling_size_MHz": 0.245, "highest_NQR_line_MHz": 0.19}, "H2": {"Vzz_1e21_V_per_m2": 3.47, "asymmetry": 0.1, "isotope": "2H", "quadrupole_coupling_size_MHz": 0.24, "highest_NQR_line_MHz": 0.186}, "H3": {"Vzz_1e21_V_per_m2": 3.49, "asymmetry": 0.1, "isotope": "2H", "quadrupole_coupling_size_MHz": 0.241, "highest_NQR_line_MHz": 0.187}, "H4": {"Vzz_1e21_V_per_m2": 3.52, "asymmetry": 0.1, "isotope": "2H", "quadrupole_coupling_size_MHz": 0.243, "highest_NQR_line_MHz": 0.188}, "P": {"Vzz_1e21_V_per_m2": 0.81, "asymmetry": 0.0}, "O1": {"Vzz_1e21_V_per_m2": 9.44, "asymmetry": 0.7, "isotope": "17O", "quadrupole_coupling_size_MHz": 5.84, "highest_NQR_line_MHz": 1.62}, "O2": {"Vzz_1e21_V_per_m2": 0.79, "asymmetry": 0.01, "isotope": "17O", "quadrupole_coupling_size_MHz": 0.487, "highest_NQR_line_MHz": 0.146}, "O3": {"Vzz_1e21_V_per_m2": -13.1, "asymmetry": 0.75, "isotope": "17O", "quadrupole_coupling_size_MHz": 8.14, "highest_NQR_line_MHz": 2.24}, "O4": {"Vzz_1e21_V_per_m2": -13.1, "asymmetry": 0.75, "isotope": "17O", "quadrupole_coupling_size_MHz": 8.13, "highest_NQR_line_MHz": 2.24}, "O5": {"Vzz_1e21_V_per_m2": 9.44, "asymmetry": 0.7, "isotope": "17O", "quadrupole_coupling_size_MHz": 5.84, "highest_NQR_line_MHz": 1.62}, "O6": {"Vzz_1e21_V_per_m2": 9.44, "asymmetry": 0.69, "isotope": "17O", "quadrupole_coupling_size_MHz": 5.84, "highest_NQR_line_MHz": 1.63}, "O7": {"Vzz_1e21_V_per_m2": 9.45, "asymmetry": 0.7, "isotope": "17O", "quadrupole_coupling_size_MHz": 5.85, "highest_NQR_line_MHz": 1.63}}}, "ground_state": {"method": "r²SCAN+U", "program": "dft", "energy_above_hull_meV_per_atom": 0, "magnetic_order": "antiferromagnetic", "kind_of_order_is_decided_in_this_method": false}, "notes_on_the_results": {"notes": ["By Löwdin's projections, V's d orbitals hold 3.20 electrons, and dxy + dx²−y² − (dxz + dyz)/2 − dz² is +0.40, with z along the axis of Vzz. These counts move charge from anions to cations, so they compare only between sites with like neighbours, and to about 0.03 electron. A positive imbalance makes Vzz more positive, but uneven p orbitals, which aren't counted, often outweigh it.", "The remaining notes are on the crystal's structure and ground state.", "The crystal's relaxation began in space group I4/m with 27 atoms in the primitive cell, and didn't keep that symmetry.", "The magnetic order is undecided, since the lowest states are too close to rank with confidence.", "The gap depends on the order: in r²SCAN+U and on the same k-points, another state, with a net moment of 5.0 μB per formula unit, has a gap that is 0.21 eV narrower.", "The electrons with a U may settle in several states, and this is the lowest that a search found in this cell."]}, "run_times": {"this_property": ["r²SCAN+U single point with electric field gradients (54 atoms, 120 k-points, spin-polarised): 2.4 min on 16 vCPUs (AMD EPYC).", "r²SCAN+U single point (54 atoms, 120 k-points, spin-polarised): 2.8 min on 16 vCPUs (AMD EPYC).", "Together these used 83 vCPU-minutes."]}}